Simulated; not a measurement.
{"formula": "ZrNbTe4", "space_group": "P2/m", "property": "orbital make-up of the electronic states", "method": {"name": "r²SCAN+rVV10, with Löwdin's projections of the states", "program": "our DFT code", "known_error": "In our tests on 61 crystals, our DFT code and VASP agreed within 0.05 eV on a centre and 1 point on a share nine times in ten, but another choice of orbitals often changes a share by 10 to 60% of itself, and typically moves a centre by 0.1 eV, or by 0.3 for an early metal's d and 0.7 for a metal's p."}, "notes": ["Our DFT code projects the states on free atoms' orbitals, made orthogonal by Löwdin's method, and our own script averages over energy, so counts and shares are approximate.", "A shell's centre is the mean energy of the middle 80% of its filled states, over all its element's atoms, and its marks are the means around their 10% and 90% points. Its count includes its share of the bonds, so a formally empty shell has one too.", "Energies are from the Fermi level, and states are counted down to −17 eV. A shell may have gaps between its marks, so its centre is a mean and needn't be a level. Weight in a distant band can pull a mark far out, and the centre too.", "Densities of states are of both spins, and are converged to about 5%, except beside narrow peaks and in dips. Those at the Fermi level are averaged over about 0.1 eV, so beside a steep edge they take in its tail.", "The rest of the states lies in shells that aren't named, such as most elements' outer s, or in no orbital, as between the atoms. Most metals' empty p shells aren't projected on, so their neighbours' counts and shares take in part of that weight.", "These states are calculated without spin–orbit coupling, which would split Te 5p."], "caution": "The crystal's structure or ground state is in some doubt; see the notes after the results.", "structure": {"cell": {"a": 6.639, "b": 3.825, "c": 6.776, "beta": 89.92}, "sites": [["Zr", "1a", 0, 0, 0], ["Nb", "1e", 0.5, 0.5, 0], ["Te", "2m", 0.3402, 0, 0.7367], ["Te", "2n", 0.1733, 0.5, 0.2682]], "relaxed_in": "r²SCAN+rVV10", "starting_structure": "a calculated one from the Alexandria database"}, "values": {"filled_shells": {"Zr 4d": {"electrons_per_atom": 3.0, "centre_eV": -2.79, "lower_mark_eV": null, "upper_mark_eV": -0.8}, "Nb 4d": {"electrons_per_atom": 4.2, "centre_eV": -2.7, "lower_mark_eV": null, "upper_mark_eV": -0.4}, "Te 5s": {"electrons_per_atom": 1.8, "centre_eV": -11.34, "lower_mark_eV": -12.1, "upper_mark_eV": -8.2}, "Te 5p": {"electrons_per_atom": 4.2, "centre_eV": -2.98, "lower_mark_eV": -4.7, "upper_mark_eV": -1.2}}, "states_at_the_fermi_level_per_eV_per_atom": 0.54, "mean_states_per_eV_per_atom_in_ranges_from_the_fermi_level": {"−1.5 to 0 eV": 0.46, "−0.3 to 0 eV": 0.46, "0 to 0.3 eV": 0.61, "0 to 1.5 eV": 0.64}, "shares_at_the_fermi_level_percent": {"Nb 4d": 46, "Te 5p": 29, "Zr 4d": 20, "Te 5s": 1, "the rest": 3}, "states_at_the_fermi_level_per_eV_per_atom_of_its_element": {"Zr 4d": 0.66, "Nb 4d": 1.49, "Te 5s": 0.01, "Te 5p": 0.23}}, "ground_state": {"method": "r²SCAN+rVV10", "program": "our DFT code", "energy_above_hull_meV_per_atom": 45, "magnetic_order": "ferromagnetic", "kind_of_order_is_decided_in_this_method": false}, "notes_on_the_results": {"notes": ["Part of Zr 4d lies far down, among the s bands, which pull its lower mark down to −7.6 eV, so that isn't given as a value.", "Part of Nb 4d lies far down, among the s bands, which pull its lower mark down to −6.8 eV, so that isn't given as a value.", "Within 1.5 eV of the Fermi level the density of states, per eV and atom and averaged over about 0.1 eV, is highest (0.91) at +1.20 eV. Within 1.5 eV of the Fermi level it is lowest (0.28) at −0.65 eV.", "The remaining notes are on the crystal's structure and ground state.", "The magnetic order is undecided, since the lowest states are too close to rank with confidence. DFT often gives a metal weak moments that the real one lacks, so this one's may not be real."]}, "run_times": {"this_property": ["Our DFT code, r²SCAN+rVV10 single point with density of states, 3 runs (6 atoms, 1,700-point k-mesh for the density of states, spin-polarised): from 85 s (324 k-points) to 2.1 min (896 k-points) on 16 vCPUs (AMD EPYC), summing to 5.0 min."]}}